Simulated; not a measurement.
{"formula": "SrScNpO6", "space_group": "P-31c", "property": "refractive index and optical absorption", "method": {"name": "r²SCAN with spin–orbit coupling, by independent particles, with the shift that would give HSE06's gap without the coupling, and without excitons, local fields or phonons", "program": "dft", "known_error": "In our tests it missed 15 measured gaps of compounds of Tl, Pb or Bi by 0.4 eV on average, mostly too low, and eight refractive indices were 4% too high."}, "notes": ["Each transition is smeared by 0.1 eV, which limits how well an onset is placed.", "The remaining notes are on the crystal's structure and ground state.", "Where empty 5f levels set the gap, that in r²SCAN can be far narrower than a hybrid functional's, and we haven't tested it against measurement.", "With spin–orbit coupling a gap in r²SCAN is usually too narrow, so it needn't be nearer the real one than the gap without."], "caution": "Some of these results are doubtful; see the notes after them.", "values": {"refractive_index_at_long_wavelengths": 2.01, "electronic_permittivity": 4.05, "refractive_index_at_589_nm": 2.09, "refractive_index_at_589_nm_by_polarisation": {"across c": 2.15, "along c": 1.96}, "birefringence_at_long_wavelengths": 0.16, "birefringence_at_589_nm": 0.183, "abbe_number": 16, "onset_of_direct_absorption_at_1_per_μm_eV": 2.89, "onset_above_band_gap_eV": 0.02, "onset_of_direct_absorption_at_10_per_μm_eV": 4.03, "direct_absorption_at_589_nm_per_μm": 0, "efficiency_of_an_ideal_solar_cell_0.5_μm_thick_by_direct_absorption_percent": 5.5}, "structure": {"cell": {"a": 5.551, "c": 10.326}, "sites": [["Sr", "2b", 0, 0, 0], ["Sc", "2c", "1/3", "2/3", 0.25], ["Np", "2d", "2/3", "1/3", 0.25], ["O", "12i", 0.0127, 0.3777, 0.6458]], "relaxed_in": "r²SCAN", "starting_structure": "a calculated one from the Alexandria database"}, "ground_state": {"method": "r²SCAN", "program": "dft", "energy_above_hull_meV_per_atom": 73, "magnetic_order": "none"}, "notes_on_the_results": {"notes": ["Every transition is moved up by 1.67 eV, which without the coupling would make the least direct gap 3.14 eV, as in HSE06. The coupling narrows r²SCAN's least direct gap by 0.27 eV, to 1.20 eV, which the shift makes 2.87 eV. It narrows r²SCAN's band gap by 0.27 eV, and the same change turns the 3.14 eV in HSE06 into 2.87 eV.", "The polarisations' onsets lie close together: their spread, from where one reaches 1 per μm to where all do, is 0.01 eV.", "Up to 10 eV, the mean ε₂, smoothed by 0.1 eV, has 5 peaks, of which the lowest in energy and the most prominent are 0.46 at 3.1 eV, 4.2 at 5.2 eV, 6.3 at 7.7 eV and 4.5 at 9.0 eV.", "Sunlight (AM1.5G) offers 2.6 mA/cm² above the band gap of 2.87 eV, of which a film 500 nm thick on a mirror, with no reflection at its front, absorbs 2.3. With only the radiative loss of a perfect absorber with that gap, a film's efficiency would be 5.5%. That is as uncertain as the absorption near the edge.", "Without the coupling, by the same functional and shift, absorption would reach 1 per μm at 3.23 eV, which is 0.09 eV above its band gap of 3.14 eV; the index at 589 nm would be 2.09; the Abbe number would be 19.1; a film's efficiency would be 2.3%.", "With an empty 5f shell, the real absorption can begin far under HSE06's gap. UO₃'s begins about 1 eV under it (Wei et al., Chem. Sci. 16, 6744, 2025), and uranyl salts absorb from 2.5 eV (Skrodzki et al., Sci. Rep. 8, 11629, 2018), though our HSE06 gives UO₂F₂ a gap of 5.0 eV. The shift exceeds the unshifted direct gap with the coupling, so the strength of the absorption near the edge is uncertain. r²SCAN misplaces the f levels of Np, so the transitions from or to them are unreliable."]}, "run_times": {"this_property": ["r²SCAN single point (18 atoms, 48 k-points): 9 s on 4 vCPUs (AMD EPYC).", "HSE06 single point with band energies (18 atoms, 75 k-points, bands at 4 k-points): 2.2 min on 16 vCPUs (AMD EPYC).", "r²SCAN+SOC single point with band energies (18 atoms, 48 k-points, with a search for the band edges over many further k-points): 2.5 min on 16 vCPUs (AMD EPYC).", "r²SCAN+SOC single point with independent-particle optics (18 atoms, 75 k-points, 4,800-point k-mesh for the optics, 204 empty bands): 82 min on 32 vCPUs (AMD EPYC).", "r²SCAN single point with independent-particle optics (18 atoms, 75 k-points, 4,800-point k-mesh for the optics, 102 empty bands): 4.2 min on 16 vCPUs (AMD EPYC).", "r²SCAN single point with independent-particle optics (18 atoms, 75 k-points, 102 empty bands, k·p interpolation between the k-points): 6.5 min on 4 vCPUs (AMD EPYC).", "Together these used 47 vCPU-hours."]}}